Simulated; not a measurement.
{"formula": "LaPd2Pt3", "space_group": "P6/mmm", "property": "electric field gradients and quadrupole couplings", "method": {"name": "r²SCAN", "program": "our DFT code", "known_error": "These runs use's own PAW data, which differ from the ground state's."}, "notes": ["The gradients are for atoms at rest. Vzz is the tensor's principal value of largest size. A coupling is the size of eQVzz/h, for the isotope's tabulated quadrupole moment Q (Stone, IAEA, INDC(NDS)-0833, 2021).", "Spin–orbit coupling is left out, which can move the gradients at and beside Pt. In our tests it moved some heavy elements' by next to nothing, and Bi's in Bi₂Se₃ by over half.", "We haven't compared a gradient at Pt with measurement, so the known error doesn't cover it."], "caution": "Some of these results are doubtful; see the notes after them.", "structure": {"cell": {"a": 5.369, "c": 4.447}, "sites": [["La", "1a", 0, 0, 0], ["Pd", "2c", "1/3", "2/3", 0], ["Pt", "3g", 0.5, 0, 0.5]], "relaxed_in": "r²SCAN", "starting_structure": "a calculated one from the Open Quantum Materials Database"}, "values": {"sites": {"La": {"Vzz_1e21_V_per_m2": 9.76, "asymmetry": 0.0, "isotope": "139La", "quadrupole_coupling_size_MHz": 48.6, "highest_NQR_line_MHz": 10.4}, "Pd": {"Vzz_1e21_V_per_m2": -6.97, "asymmetry": 0.0, "isotope": "105Pd", "quadrupole_coupling_size_MHz": 111, "highest_NQR_line_MHz": 33.4}, "Pt": {"Vzz_1e21_V_per_m2": -19.1, "asymmetry": 0.87, "Vzz_axis": "at right angles to c"}}}, "ground_state": {"method": "r²SCAN", "program": "our DFT code", "energy_above_hull_meV_per_atom": 0, "magnetic_order": "none"}, "notes_on_the_results": {"notes": ["By Löwdin's projections in our DFT code, Pt's d orbitals hold 8.99 electrons, and dxy + dx²−y² − (dxz + dyz)/2 − dz² is +0.17, with z along the axis of Vzz. These counts move charge from anions to cations, so they compare only between sites with like neighbours, and to about 0.03 electron. A positive imbalance makes Vzz more positive, but uneven p orbitals, which aren't counted, often outweigh it.", "The gradient at Pd and Pt is what is left of large parts that cancel. In our repeats of gradients over 0.3 × 10²¹ V/m² that passed our other checks, our DFT code's and VASP's sizes differed by over a quarter at 3 of 36 sites of Pd.", "At La and Pd, a coarser mesh of k-points may change the gradient by up to a quarter, or by 0.04 × 10²¹ V/m² where it is small.", "Where the asymmetry is near 1, Vzz's sign and axis say little."]}, "run_times": {"this_property": ["Our DFT code, r²SCAN single point with electric field gradients (6 atoms, 4,050 k-points): 71 s on 4 vCPUs (Intel Xeon).", "Our DFT code, r²SCAN single point with electric field gradients on a coarser k-mesh as a check (6 atoms, 2,016 k-points): 39 s on 4 vCPUs (Intel Xeon).", "Our DFT code, r²SCAN single point (6 atoms, 891 k-points): 20 s on 4 vCPUs (AMD EPYC).", "Together these used 8.7 vCPU-minutes."]}}